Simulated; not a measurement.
{"material": "CoAl on AlGaSb₂(001)", "family": "semiconductors under one contact", "design": {"semiconductor": "AlGaSb2", "face": "(001)", "contact": "CoAl"}, "name": "CoAl on AlGaSb₂(001)", "semiconductor": "AlGaSb2", "semiconductor_face": "(001)", "contact": "CoAl", "contact_structure": "CsCl type", "contact_space_group": "Pm-3m", "spin": "none, so any magnetic order is left out", "terminating_element": null, "segregated_element": null, "method": "Periodic cells of alternating semiconductor and contact, each with two interfaces and its own orientation of the contact, which takes the strain. The learned potential PET-MAD chose each cell's endings and arrangement. Our DFT code then relaxed all but the semiconductor's middle in r²SCAN (PAW, 480 eV). A barrier joins r²SCAN's Fermi level to the bulk's HSE06 band edges through the electrostatic potential in that middle, with spin–orbit coupling in the valence edge. It and the interface energy are means of the cell's two interfaces. The interface energy is against the bulk semiconductor and the strained contact, whose strain energy is the learned potential's, at the chemical potentials given, which are in the middle of any range that is left free, and against the pure element for any added atoms. That with no reservoir has each cell at the potentials that favour it least, of those that the two crystals allow with the difference between the two mixed elements held as given. A relaxation has settled once its forces are under 0.12 eV/Å and the next step promises under 0.03 eV, or once they are under 0.35 eV/Å and two steps have gained under 0.03 eV.", "check_against_measurements": {"summary": "The calculated electron barriers were compared with 84 published values, for cleanly laid metals and a few silicides on 16 semiconductors, and their difference between two semiconductors under one contact was 0.42 eV off (root mean square), or 0.38 eV without two partly finished cases. Diamond, SiC, GaN and ZnO were then set aside, as their barriers had been 0.6 to 1.2 eV off in separate checks of changing the contact, and on the other eleven it was 0.30 eV off, against 0.58 eV for predicting none, with barriers that were 0.16 eV too low on average, and nearly 0.4 eV on ZnS, ZnTe and CdTe. The difference between two contacts on one III–V crystal was worse than predicting none, and so was that between two nitrides or other such compounds on Si or Ge. On Ge, counting a later comparison, six of the seven contacts that were calculated under 0.35 eV measure 0.49 to 0.60. The ordered alloys, InAs, GaSb, AlSb, AlP, BP, BAs, BeTe, CdSe, the polar faces of CdS, compound contacts on any of these but Si and Ge, hole barriers, interface energies and the effect of changing the face are unchecked.", "properties": {"electron barrier": {"bar": "missed, with an error in a change of 0.42 eV, against a bar of 0.40 and 1.50 for predicting no change, once two partly finished cases are counted", "least_change_taken_as_resolved": "0.45 eV"}}, "failed": {"a barrier's change between two contacts on one III–V crystal": "an error in a change of 0.22 eV, against a bar of 0.40 and 0.17 for predicting no change", "a barrier's change between two nitrides or other such compounds on Si or Ge": "an error in a change of 0.36 eV, against a bar of 0.40 and 0.26 for predicting no change"}}, "notes": ["every interface is clean and at 0 K; the search lets the outer 3 to 4 Å of each crystal mix, which for a reactive metal can take up most or all of the contact, as that may be only 11 Å thick", "the search is short and can miss the lowest arrangement, and the barriers have no image lowering or band bending", "the k-mesh is shifted to leave out the zone's centre, so states at a band's very edge aren't sampled; a negative barrier means that the Fermi level lies in the band, and its size is rough", "VASP supplied the band edges' small steps from the k-mesh to the true extrema, and the spin–orbit shift", "the two mixed elements' chemical potentials differ as the energies of formation of AlSb and GaSb do, or as nearly as the contact allows", "AlGaSb₂ is an ordered crystal, which stands for the alloy with equal parts", "a parent compound's calculated gap is 0.2 to 0.4 eV too narrow, so this crystal's is probably narrower than the real alloy's"], "caution": "Some of these results are doubtful; see the notes after them.", "electron_barrier_eV": 0.36, "hole_barrier_eV": 0.49, "hse06_band_gap_eV": 0.85, "interface_energy_J_per_m2": 1.1, "interface_energy_with_no_reservoir_J_per_m2": 1.21, "values_are": "means over the cells", "cells_without_a_result": 0, "barrier_standard_error_eV": 0.1, "barrier_standard_error_is": "from the 0.14 eV by which such a contact's cells usually scatter", "chemical_potentials_against_the_elements_eV": {"Al": -0.3, "Ga": -0.23, "Sb": -0.23, "Co": -0.78}, "cells": [{"contact_face": "(100)", "contact_strains_percent": [-2.4, -2.4], "area_angstrom2": 38.0, "formula": "Al33Co20Ga6Sb17", "electron_barrier_eV": 0.4, "hole_barrier_eV": 0.44, "interface_energy_J_per_m2": 1.03, "k_mesh": [4, 4, 1], "largest_force_eV_per_angstrom": 0.065, "relaxation_settled": true, "thickest_mixed_layer_angstrom": 0.0, "contact_atoms": 45, "contact_atoms_over_3.6_angstrom_from_the_semiconductors": 36, "structure_from_the_learned_potential": {"lattice_angstrom": [[4.358, 4.358, 0.0], [-4.358, 4.358, 0.0], [-1.59, 1.697, 38.343]], "species": ["Al", "Al", "Al", "Al", "Al", "Co", "Co", "Co", "Co", "Co", "Al", "Al", "Al", "Al", "Al", "Sb", "Sb", "Sb", "Al", "Al", "Sb", "Sb", "Ga", "Ga", "Sb", "Sb", "Al", "Al", "Sb", "Sb", "Ga", "Ga", "Sb", "Sb", "Al", "Al", "Sb", "Sb", "Ga", "Ga", "Sb", "Sb", "Al", "Al", "Sb", "Sb", "Al", "Al", "Al", "Al", "Al", "Co", "Co", "Co", "Co", "Co", "Al", "Al", "Al", "Al", "Al", "Co", "Co", "Co", "Co", "Co", "Al", "Al", "Al", "Al", "Al", "Co", "Co", "Co", "Co", "Co"], "cartesian_positions_angstrom": [[-2.329, 6.123, -18.002], [-0.587, 2.633, -17.996], [2.902, 4.383, -17.991], [-3.207, 3.5, -17.991], [0.288, 5.257, -17.988], [-1.466, 4.375, -16.566], [1.175, 3.509, -16.551], [0.273, 0.883, -16.508], [2.027, 6.122, -16.466], [-0.584, 7.003, -16.463], [-2.344, 6.096, -15.158], [-0.551, 2.65, -15.107], [0.251, 5.234, -15.088], [-3.171, 3.53, -15.077], [2.879, 4.378, -15.051], [-0.069, 3.882, -12.759], [-2.89, 4.465, -12.365], [2.777, 4.42, -12.291], [-2.167, 2.278, -10.821], [2.171, 2.238, -10.781], [0.011, 6.464, -9.248], [-0.008, 2.246, -9.212], [-0.005, -0.013, -7.738], [0.003, 4.365, -7.644], [2.179, 4.358, -6.152], [-2.179, 4.358, -6.152], [2.179, 2.179, -4.608], [2.179, 6.537, -4.608], [0.0, 6.537, -3.064], [0.0, 2.179, -3.064], [0.0, 0.0, -1.532], [0.0, 4.358, -1.532], [2.179, 4.358, 0.0], [-2.179, 4.358, 0.0], [2.179, 2.179, 1.544], [2.179, 6.537, 1.544], [0.0, 6.537, 3.088], [0.0, 2.179, 3.088], [0.0, 0.0, 4.62], [0.0, 4.358, 4.62], [2.179, 4.358, 6.152], [-2.179, 4.358, 6.152], [2.177, 2.143, 7.71], [2.181, 6.572, 7.71], [-0.002, 6.52, 9.222], [-0.001, 2.164, 9.246], [-0.406, 0.851, 11.622], [0.413, 3.462, 11.625], [1.271, 6.087, 11.665], [-1.267, 6.941, 11.667], [-2.175, 4.334, 11.804], [2.183, 4.336, 13.017], [1.314, 1.73, 13.11], [-1.309, 2.581, 13.11], [0.432, 7.826, 13.14], [-0.427, 5.202, 13.142], [0.445, 3.46, 14.578], [-0.439, 0.85, 14.578], [1.314, 6.071, 14.586], [-1.309, 6.957, 14.586], [-2.177, 4.334, 14.608], [2.182, 4.334, 16.031], [1.309, 1.724, 16.034], [0.434, 7.823, 16.034], [-0.429, 5.204, 16.033], [-1.305, 2.585, 16.034], [-0.432, 0.847, 17.468], [-1.306, 6.947, 17.468], [-2.176, 4.334, 17.468], [1.309, 6.078, 17.467], [0.437, 3.462, 17.469], [2.184, 4.334, 18.906], [1.31, 1.719, 18.901], [0.436, 7.82, 18.906], [-0.429, 5.206, 18.899], [-1.309, 2.587, 18.905]]}, "structure_relaxed_in_r2scan": {"lattice_angstrom": [[4.358, 4.358, 0.0], [-4.358, 4.358, 0.0], [-1.6, 1.655, 38.339]], "species": ["Al", "Al", "Al", "Al", "Al", "Co", "Co", "Co", "Co", "Co", "Al", "Al", "Al", "Al", "Al", "Sb", "Sb", "Sb", "Al", "Al", "Sb", "Sb", "Ga", "Ga", "Sb", "Sb", "Al", "Al", "Sb", "Sb", "Ga", "Ga", "Sb", "Sb", "Al", "Al", "Sb", "Sb", "Ga", "Ga", "Sb", "Sb", "Al", "Al", "Sb", "Sb", "Al", "Al", "Al", "Al", "Al", "Co", "Co", "Co", "Co", "Co", "Al", "Al", "Al", "Al", "Al", "Co", "Co", "Co", "Co", "Co", "Al", "Al", "Al", "Al", "Al", "Co", "Co", "Co", "Co", "Co"], "cartesian_positions_angstrom": [[-2.318, 6.171, -18.005], [-0.572, 2.681, -17.993], [2.911, 4.428, -17.989], [-3.193, 3.55, -17.987], [0.297, 5.307, -17.988], [-1.45, 4.423, -16.561], [1.181, 3.565, -16.554], [0.28, 0.933, -16.498], [2.042, 6.174, -16.448], [-0.566, 7.058, -16.456], [-2.334, 6.157, -15.181], [-0.534, 2.709, -15.077], [0.261, 5.29, -15.081], [-3.152, 3.588, -15.048], [2.885, 4.418, -15.04], [-0.051, 4.018, -12.743], [-2.919, 4.316, -12.302], [2.825, 4.342, -12.274], [-2.191, 2.176, -10.775], [2.154, 2.158, -10.791], [-0.02, 6.416, -9.227], [-0.013, 2.212, -9.212], [-0.003, -0.038, -7.731], [-0.001, 4.328, -7.634], [2.179, 4.358, -6.152], [-2.179, 4.358, -6.152], [2.179, 2.179, -4.608], [2.179, 6.537, -4.608], [0.0, 6.537, -3.064], [0.0, 2.179, -3.064], [0.0, 0.0, -1.532], [0.0, 4.358, -1.532], [2.179, 4.358, 0.0], [-2.179, 4.358, 0.0], [2.179, 2.179, 1.544], [2.179, 6.537, 1.544], [0.0, 6.537, 3.088], [0.0, 2.179, 3.088], [0.0, 0.0, 4.62], [0.0, 4.358, 4.62], [2.179, 4.358, 6.152], [-2.179, 4.358, 6.152], [2.173, 2.142, 7.699], [2.184, 6.573, 7.702], [-0.002, 6.52, 9.242], [0.0, 2.167, 9.254], [-0.405, 0.841, 11.594], [0.414, 3.478, 11.596], [1.276, 6.087, 11.654], [-1.269, 6.948, 11.656], [-2.174, 4.337, 11.788], [2.184, 4.338, 12.992], [1.315, 1.738, 13.077], [-1.307, 2.578, 13.076], [0.436, 7.832, 13.116], [-0.428, 5.202, 13.118], [0.444, 3.465, 14.561], [-0.436, 0.852, 14.561], [1.315, 6.076, 14.569], [-1.306, 6.959, 14.569], [-2.175, 4.338, 14.59], [2.184, 4.338, 16.0], [1.309, 1.728, 16.012], [0.438, 7.826, 16.013], [-0.429, 5.209, 16.013], [-1.302, 2.589, 16.011], [-0.433, 0.85, 17.459], [-1.305, 6.957, 17.458], [-2.173, 4.338, 17.458], [1.312, 6.079, 17.457], [0.442, 3.467, 17.458], [2.188, 4.34, 18.911], [1.312, 1.724, 18.9], [0.44, 7.826, 18.909], [-0.43, 5.212, 18.895], [-1.309, 2.591, 18.908]]}}, {"contact_face": "(100)", "contact_strains_percent": [2.9, 2.9], "area_angstrom2": 76.0, "formula": "Al61Co36Ga17Sb37", "electron_barrier_eV": 0.31, "hole_barrier_eV": 0.54, "interface_energy_J_per_m2": 1.17, "rough_electron_barriers_at_the_semiconductors_upper_and_lower_faces_from_the_field_in_its_middle_eV": [0.21, 0.41], "k_mesh": [4, 4, 1], "largest_force_eV_per_angstrom": 0.096, "relaxation_settled": true, "thickest_mixed_layer_angstrom": 0.0, "contact_atoms": 81, "contact_atoms_over_3.6_angstrom_from_the_semiconductors": 67, "structure_from_the_learned_potential": {"lattice_angstrom": [[8.716, 0.0, 0.0], [0.0, 8.716, 0.0], [3.627, -0.214, 41.109]], "species": ["Al", "Al", "Al", "Al", "Al", "Al", "Al", "Al", "Al", "Co", "Co", "Co", "Co", "Co", "Co", "Co", "Co", "Co", "Al", "Al", "Al", "Al", "Al", "Al", "Al", "Al", "Al", "Ga", "Sb", "Sb", "Sb", "Sb", "Sb", "Al", "Al", "Al", "Al", "Sb", "Sb", "Sb", "Sb", "Ga", "Ga", "Ga", "Ga", "Sb", "Sb", "Sb", "Sb", "Al", "Al", "Al", "Al", "Sb", "Sb", "Sb", "Sb", "Ga", "Ga", "Ga", "Ga", "Sb", "Sb", "Sb", "Sb", "Al", "Al", "Al", "Al", "Sb", "Sb", "Sb", "Sb", "Ga", "Ga", "Ga", "Ga", "Sb", "Sb", "Sb", "Sb", "Al", "Al", "Al", "Al", "Sb", "Sb", "Sb", "Sb", "Ga", "Ga", "Ga", "Ga", "Sb", "Sb", "Sb", "Sb", "Al", "Al", "Al", "Al", "Al", "Al", "Al", "Al", "Al", "Co", "Co", "Co", "Co", "Co", "Co", "Co", "Co", "Co", "Al", "Al", "Al", "Al", "Al", "Al", "Al", "Al", "Al", "Co", "Co", "Co", "Co", "Co", "Co", "Co", "Co", "Co", "Al", "Al", "Al", "Al", "Al", "Al", "Al", "Al", "Al", "Co", "Co", "Co", "Co", "Co", "Co", "Co", "Co", "Co"], "cartesian_positions_angstrom": [[5.801, 2.368, -17.973], [2.914, 2.368, -17.974], [8.717, 2.37, -17.966], [8.717, 5.288, -17.932], [8.717, 8.169, -17.929], [5.805, 5.296, -17.923], [2.911, 5.296, -17.924], [5.803, 8.164, -17.908], [2.912, 8.164, -17.909], [7.249, 3.811, -16.57], [1.468, 3.811, -16.57], [7.246, 0.931, -16.55], [1.471, 0.931, -16.549], [4.359, 3.824, -16.53], [4.358, 0.92, -16.491], [7.263, 6.721, -16.435], [1.454, 6.721, -16.435], [4.358, 6.725, -16.396], [5.812, 2.39, -15.247], [2.906, 2.391, -15.249], [8.715, 8.227, -15.196], [8.715, 2.38, -15.192], [8.717, 5.197, -15.153], [5.828, 5.217, -15.106], [2.89, 5.217, -15.106], [5.822, 8.227, -15.073], [2.894, 8.227, -15.072], [0.002, 0.907, -12.94], [8.714, 3.786, -12.749], [5.857, 4.415, -12.361], [2.848, 4.41, -12.359], [6.282, 8.727, -12.347], [2.441, 8.73, -12.347], [6.385, 2.204, -10.794], [2.343, 2.2, -10.784], [2.256, 6.556, -10.786], [6.462, 6.555, -10.785], [0.003, 2.172, -9.359], [8.717, 6.496, -9.326], [4.359, 6.581, -9.158], [4.366, 2.193, -9.085], [-0.001, -0.008, -7.757], [-0.001, 4.329, -7.735], [4.358, 0.001, -7.624], [4.358, 4.406, -7.647], [6.537, 8.716, -6.152], [6.537, 4.358, -6.152], [2.179, 0.0, -6.152], [2.179, 4.358, -6.152], [6.537, 6.537, -4.608], [6.537, 2.179, -4.608], [2.179, 6.537, -4.608], [2.179, 2.179, -4.608], [8.716, 6.537, -3.064], [0.0, 2.179, -3.064], [4.358, 6.537, -3.064], [4.358, 2.179, -3.064], [0.0, 0.0, -1.532], [0.0, 4.358, -1.532], [4.358, 0.0, -1.532], [4.358, 4.358, -1.532], [6.537, 8.716, 0.0], [6.537, 4.358, 0.0], [2.179, 0.0, 0.0], [2.179, 4.358, 0.0], [6.537, 6.537, 1.544], [6.537, 2.179, 1.544], [2.179, 6.537, 1.544], [2.179, 2.179, 1.544], [8.716, 6.537, 3.088], [0.0, 2.179, 3.088], [4.358, 6.537, 3.088], [4.358, 2.179, 3.088], [0.0, 0.0, 4.62], [0.0, 4.358, 4.62], [4.358, 0.0, 4.62], [4.358, 4.358, 4.62], [6.537, 8.716, 6.152], [6.537, 4.358, 6.152], [2.179, 0.0, 6.152], [2.179, 4.358, 6.152], [6.534, 6.537, 7.632], [6.534, 2.179, 7.753], [2.175, 6.538, 7.693], [2.175, 2.178, 7.669], [4.395, 6.535, 9.188], [8.67, 6.529, 9.188], [4.286, 2.172, 9.283], [0.064, 2.17, 9.284], [4.402, 4.393, 10.778], [8.664, 4.389, 10.782], [8.663, 8.666, 10.784], [4.402, 8.671, 10.787], [2.174, 5.071, 12.273], [2.173, 7.97, 12.277], [6.531, 4.103, 12.306], [6.534, 0.234, 12.317], [6.531, 2.158, 14.616], [6.532, 5.079, 14.758], [6.532, 7.951, 14.762], [3.557, 5.052, 14.822], [0.793, 5.051, 14.823], [3.559, 7.981, 14.824], [0.794, 7.981, 14.824], [0.759, 2.156, 14.912], [3.592, 2.156, 14.913], [8.007, 6.515, 16.113], [5.061, 6.514, 16.115], [5.07, 3.604, 16.14], [7.998, 3.604, 16.14], [7.998, 0.708, 16.143], [5.07, 0.708, 16.144], [2.175, 6.516, 16.245], [2.176, 3.602, 16.256], [2.176, 0.712, 16.257], [6.534, 2.157, 17.561], [6.533, 5.066, 17.566], [6.533, 7.965, 17.567], [3.642, 5.064, 17.613], [0.707, 5.064, 17.614], [0.707, 7.967, 17.614], [3.642, 7.966, 17.614], [0.703, 2.157, 17.636], [3.646, 2.157, 17.637], [2.174, 3.613, 19.011], [2.174, 0.7, 19.013], [2.174, 6.515, 19.015], [7.975, 3.613, 18.992], [7.975, 0.7, 18.995], [7.977, 6.515, 18.988], [5.092, 3.612, 18.99], [5.092, 0.7, 18.991], [5.09, 6.515, 18.987], [3.63, 5.065, 20.39], [3.63, 2.156, 20.388], [3.63, 7.965, 20.39], [0.718, 5.066, 20.39], [0.717, 2.156, 20.387], [0.718, 7.965, 20.393], [6.532, 5.066, 20.383], [6.533, 2.156, 20.377], [6.532, 7.965, 20.386], [2.173, 3.616, 21.767], [2.173, 0.694, 21.773], [2.173, 6.516, 21.793], [7.983, 3.619, 21.772], [7.983, 0.691, 21.781], [7.984, 6.517, 21.792], [5.084, 3.616, 21.764], [5.084, 0.694, 21.77], [5.084, 6.516, 21.788]]}, "structure_relaxed_in_r2scan": {"lattice_angstrom": [[8.716, 0.0, 0.0], [0.0, 8.716, 0.0], [3.626, -0.184, 41.101]], "species": ["Al", "Al", "Al", "Al", "Al", "Al", "Al", "Al", "Al", "Co", "Co", "Co", "Co", "Co", "Co", "Co", "Co", "Co", "Al", "Al", "Al", "Al", "Al", "Al", "Al", "Al", "Al", "Ga", "Sb", "Sb", "Sb", "Sb", "Sb", "Al", "Al", "Al", "Al", "Sb", "Sb", "Sb", "Sb", "Ga", "Ga", "Ga", "Ga", "Sb", "Sb", "Sb", "Sb", "Al", "Al", "Al", "Al", "Sb", "Sb", "Sb", "Sb", "Ga", "Ga", "Ga", "Ga", "Sb", "Sb", "Sb", "Sb", "Al", "Al", "Al", "Al", "Sb", "Sb", "Sb", "Sb", "Ga", "Ga", "Ga", "Ga", "Sb", "Sb", "Sb", "Sb", "Al", "Al", "Al", "Al", "Sb", "Sb", "Sb", "Sb", "Ga", "Ga", "Ga", "Ga", "Sb", "Sb", "Sb", "Sb", "Al", "Al", "Al", "Al", "Al", "Al", "Al", "Al", "Al", "Co", "Co", "Co", "Co", "Co", "Co", "Co", "Co", "Co", "Al", "Al", "Al", "Al", "Al", "Al", "Al", "Al", "Al", "Co", "Co", "Co", "Co", "Co", "Co", "Co", "Co", "Co", "Al", "Al", "Al", "Al", "Al", "Al", "Al", "Al", "Al", "Co", "Co", "Co", "Co", "Co", "Co", "Co", "Co", "Co"], "cartesian_positions_angstrom": [[5.802, 2.341, -18.001], [2.913, 2.341, -18.003], [8.715, 2.339, -17.991], [8.715, 5.254, -17.952], [8.715, 8.139, -17.956], [5.807, 5.261, -17.936], [2.91, 5.261, -17.937], [5.806, 8.129, -17.93], [2.91, 8.13, -17.93], [7.243, 3.783, -16.594], [1.472, 3.783, -16.596], [7.229, 0.893, -16.596], [1.486, 0.893, -16.597], [4.357, 3.799, -16.547], [4.357, 0.879, -16.522], [7.259, 6.688, -16.439], [1.458, 6.688, -16.44], [4.358, 6.694, -16.403], [5.821, 2.356, -15.3], [2.896, 2.356, -15.3], [8.715, 8.216, -15.237], [8.716, 2.312, -15.26], [8.716, 5.151, -15.195], [5.829, 5.182, -15.118], [2.888, 5.183, -15.118], [5.828, 8.196, -15.102], [2.889, 8.195, -15.102], [0.002, 0.819, -13.015], [8.717, 3.659, -12.853], [5.868, 4.497, -12.331], [2.844, 4.494, -12.329], [6.242, 8.744, -12.345], [2.478, 8.741, -12.345], [6.406, 2.254, -10.816], [2.314, 2.251, -10.814], [2.24, 6.592, -10.751], [6.479, 6.593, -10.752], [0.001, 2.202, -9.333], [8.717, 6.532, -9.275], [4.359, 6.588, -9.142], [4.36, 2.21, -9.115], [-0.0, 0.024, -7.736], [-0.0, 4.344, -7.72], [4.358, 0.023, -7.634], [4.358, 4.4, -7.648], [6.537, 8.716, -6.152], [6.537, 4.358, -6.152], [2.179, 0.0, -6.152], [2.179, 4.358, -6.152], [6.537, 6.537, -4.608], [6.537, 2.179, -4.608], [2.179, 6.537, -4.608], [2.179, 2.179, -4.608], [8.716, 6.537, -3.064], [0.0, 2.179, -3.064], [4.358, 6.537, -3.064], [4.358, 2.179, -3.064], [0.0, 0.0, -1.532], [0.0, 4.358, -1.532], [4.358, 0.0, -1.532], [4.358, 4.358, -1.532], [6.537, 8.716, 0.0], [6.537, 4.358, 0.0], [2.179, 0.0, 0.0], [2.179, 4.358, 0.0], [6.537, 6.537, 1.544], [6.537, 2.179, 1.544], [2.179, 6.537, 1.544], [2.179, 2.179, 1.544], [8.716, 6.537, 3.088], [0.0, 2.179, 3.088], [4.358, 6.537, 3.088], [4.358, 2.179, 3.088], [0.0, 0.0, 4.62], [0.0, 4.358, 4.62], [4.358, 0.0, 4.62], [4.358, 4.358, 4.62], [6.537, 8.716, 6.152], [6.537, 4.358, 6.152], [2.179, 0.0, 6.152], [2.179, 4.358, 6.152], [6.534, 6.537, 7.654], [6.534, 2.178, 7.765], [2.175, 6.537, 7.698], [2.177, 2.178, 7.691], [4.386, 6.535, 9.202], [8.681, 6.533, 9.202], [4.298, 2.174, 9.303], [0.054, 2.174, 9.3], [4.41, 4.399, 10.794], [8.654, 4.396, 10.794], [8.654, 8.667, 10.797], [4.409, 8.666, 10.8], [2.172, 5.07, 12.283], [2.171, 7.978, 12.288], [6.531, 4.168, 12.351], [6.532, 0.172, 12.361], [6.532, 2.156, 14.609], [6.532, 5.1, 14.779], [6.532, 7.927, 14.78], [3.568, 5.058, 14.85], [0.776, 5.057, 14.852], [3.568, 7.971, 14.851], [0.776, 7.972, 14.853], [0.754, 2.155, 14.939], [3.589, 2.155, 14.936], [8.005, 6.514, 16.128], [5.057, 6.513, 16.128], [5.074, 3.61, 16.129], [7.988, 3.609, 16.131], [7.988, 0.7, 16.135], [5.075, 0.7, 16.13], [2.173, 6.514, 16.247], [2.173, 3.603, 16.245], [2.172, 0.708, 16.247], [6.531, 2.156, 17.552], [6.532, 5.059, 17.571], [6.532, 7.968, 17.573], [3.639, 5.059, 17.615], [0.705, 5.059, 17.617], [0.706, 7.967, 17.618], [3.639, 7.968, 17.616], [0.698, 2.156, 17.633], [3.647, 2.155, 17.631], [2.173, 3.609, 18.995], [2.172, 0.701, 18.996], [2.172, 6.513, 19.001], [7.972, 3.611, 18.979], [7.972, 0.698, 18.983], [7.973, 6.514, 18.979], [5.09, 3.612, 18.973], [5.09, 0.698, 18.974], [5.089, 6.513, 18.976], [3.629, 5.064, 20.375], [3.629, 2.154, 20.371], [3.628, 7.963, 20.375], [0.717, 5.064, 20.378], [0.716, 2.156, 20.371], [0.718, 7.962, 20.38], [6.53, 5.064, 20.371], [6.531, 2.155, 20.359], [6.53, 7.962, 20.374], [2.172, 3.617, 21.746], [2.17, 0.692, 21.75], [2.171, 6.512, 21.781], [7.982, 3.62, 21.756], [7.982, 0.687, 21.768], [7.982, 6.514, 21.781], [5.082, 3.617, 21.743], [5.083, 0.692, 21.747], [5.083, 6.513, 21.778]]}}], "notes_on_the_results": {"notes": ["the search could add or remove atoms at the chemical potentials given, as if from a reservoir, and the interface energy includes what that gained; had the two crystals been their only source, with pure elements left over or the alloy's proportions shifted, the same cells would give 1.21 J/m², or less if those elements reacted in turn", "along (001) this ordered alloy is a stack of pure planes, and the search tried only three of each face's four endings, so which parent compound's layer meets the contact, and a surplus of up to a plane, may come from that limit or from only a slight preference"]}, "run_times": ["structure search with the learned potential PET-MAD, 2 runs (76 to 151 atoms): 432 to 1,013 s each on 16 vCPUs (AMD EPYC).", "r²SCAN relaxation in our DFT code, 2 runs (76 to 151 atoms): 52 to 126 s each on 16 vCPUs (AMD EPYC).", "r²SCAN single point in our DFT code (76 atoms): 136 s on 16 vCPUs (AMD EPYC).", "r²SCAN single point in our DFT code (151 atoms): 334 s on 16 vCPUs (Intel Xeon)."]}